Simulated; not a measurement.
{"formula": "Sc2Pt", "space_group": "Pnma", "property": "electric field gradients and quadrupole couplings", "method": {"name": "r²SCAN", "program": "dft", "known_error": "These runs use's own PAW data, which differ from the ground state's."}, "notes": ["The gradients are for atoms at rest. Vzz is the tensor's principal value of largest size. A coupling is the size of eQVzz/h, for the isotope's tabulated quadrupole moment Q (Stone, IAEA, INDC(NDS)-0833, 2021). A site's number counts its element's sites in the structure's order.", "Spin–orbit coupling is left out, which can move the gradients at and beside Pt. In our tests it moved some heavy elements' by next to nothing, and Bi's in Bi₂Se₃ by over half.", "We haven't compared a gradient at Pt with measurement, so the known error doesn't cover it."], "caution": "Some of these results are doubtful; see the notes after them.", "values": {"sites": {"Sc1": {"Vzz_1e21_V_per_m2": -1.02, "asymmetry": 0.66, "isotope": "45Sc", "quadrupole_coupling_size_MHz": 5.43, "highest_NQR_line_MHz": 1.11}, "Sc2": {"Vzz_1e21_V_per_m2": -1.58, "asymmetry": 0.56, "isotope": "45Sc", "quadrupole_coupling_size_MHz": 8.41, "highest_NQR_line_MHz": 1.74}, "Pt": {"Vzz_1e21_V_per_m2": 15.8, "asymmetry": 0.61, "Vzz_axis": "at 36° to its shortest bond (to Sc)"}}}, "structure": {"cell": {"a": 6.608, "b": 4.494, "c": 8.22}, "sites": [["Sc", "4c", 0.0123, 0.25, 0.1725], ["Sc", "4c", 0.1475, 0.25, 0.5776], ["Pt", "4c", 0.2413, 0.25, 0.9032]], "relaxed_in": "r²SCAN", "starting_structure": "a measured one from the Crystallography Open Database"}, "ground_state": {"method": "r²SCAN", "program": "dft", "energy_above_hull_meV_per_atom": 0, "magnetic_order": "none"}, "notes_on_the_results": {"notes": ["By Löwdin's projections in the DFT code, Pt's d orbitals hold 8.99 electrons, and dxy + dx²−y² − (dxz + dyz)/2 − dz² is −0.02, with z along the axis of Vzz. These counts move charge from anions to cations, so they compare only between sites with like neighbours, and to about 0.03 electron. A positive imbalance makes Vzz more positive, but uneven p orbitals, which aren't counted, often outweigh it.", "The gradient at Pt is what is left of large parts that cancel.", "At Sc1 and Sc2, a coarser mesh of k-points may change the gradient by up to a quarter, or by 0.04 × 10²¹ V/m² where it is small.", "The remaining notes are on the crystal's structure and ground state.", "Learned potentials relaxed some other structures of this formula and put them higher, and DFT didn't calculate them, so one may still be lower."]}, "run_times": {"this_property": ["r²SCAN single point with electric field gradients (12 atoms, 792 k-points): 2.8 min on 4 vCPUs (Intel Xeon).", "r²SCAN single point with electric field gradients on a coarser k-mesh as a check (12 atoms, 360 k-points): 46 s on 4 vCPUs (Intel Xeon).", "r²SCAN single point (12 atoms, 360 k-points): 45 s on 4 vCPUs (AMD EPYC).", "Together these used 17 vCPU-minutes."]}}